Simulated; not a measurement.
{"formula": "PbFe3(PO4)(SO4)(OH)6", "space_group": "R3m", "property": "effective masses", "method": {"name": "r²SCAN+U without spin–orbit coupling or phonons, as the bare bands' conductivity masses, averaged over each edge's carriers at 300 K", "program": "The DFT code and BoltzTraP2 26.3.1"}, "notes": ["A carrier's mass is the harmonic mean over directions.", "The distance to the next band is the least at one k-point, among the states within 0.1 eV of the edge.", "The masses are averaged over magnetic domains.", "The moments are held in their order, which a real crystal may have lost at 300 K. Another order, even of nearly the same energy, can halve or double a heavy mass.", "Values are capped at 50 mₑ. A heavier mass is only rough, and the interpolation's noise can make it far too light.", "These masses can depend strongly on the U, and with the same U two codes differed by a quarter in one of our tests. Real carriers in such a crystal may hop as small polarons, which are left out.", "The remaining notes are on the crystal's structure and ground state.", "In our tests on oxides, the gap in r²SCAN with a U missed measured ones by 0.5 eV on average, and was about as often too wide as too narrow.", "r²SCAN+U can choose the wrong magnetic order, or give one to a crystal that really has none."], "caution": "Some of these results are doubtful; see the notes after them.", "values": {"electron_mass_mₑ": "over 50", "electron_masses_by_direction_mₑ": {"in the ab plane": "over 50", "along c": "over 50"}, "electron_density_of_states_mass_mₑ": 19, "effective_density_of_conduction_states_at_300_K_per_cm3": 2.1e+21, "distance_to_the_next_conduction_band_of_its_spin_eV": 0.04, "hole_mass_mₑ": 8.6, "hole_masses_by_direction_mₑ": {"in the ab plane": 6.7, "along c": 20}, "hole_density_of_states_mass_mₑ": 6.9, "effective_density_of_valence_states_at_300_K_per_cm3": 4.5e+20, "distance_to_the_next_valence_band_of_its_spin_eV": 0.04}, "structure": {"cell": {"a": 7.317, "c": 16.776}, "sites": [["Pb", "3a", 0, 0, -0.0021], ["Fe", "9b", 0.164, 0.836, 0.8279], ["H", "9b", 0.1337, 0.8663, 0.556], ["H", "9b", 0.1978, 0.8022, 0.1083], ["P", "3a", 0, 0, 0.6843], ["S", "3a", 0, 0, 0.3091], ["O", "3a", 0, 0, 0.3967], ["O", "3a", 0, 0, 0.5937], ["O", "9b", 0.1144, 0.8856, 0.7172], ["O", "9b", 0.1264, 0.8736, 0.1303], ["O", "9b", 0.207, 0.793, 0.5357], ["O", "9b", 0.2229, 0.7771, 0.9461]], "relaxed_in": "r²SCAN+U (U = 2.5 eV on Fe)", "starting_structure": "a measured one from the Crystallography Open Database"}, "ground_state": {"method": "r²SCAN+U", "program": "dft", "energy_above_hull_meV_per_atom": 0, "magnetic_order": "antiferromagnetic"}, "notes_on_the_results": {"notes": ["Electrons: 120 mₑ in the ab plane and 190 along c, with a harmonic mean of 140. Their density-of-states mass, with all bands and valleys, is 19.2 mₑ. At the edge's own wavevector, the next band of its spin lies 0.08 eV higher. Among the states within 0.1 eV of the edge, that vertical distance falls to about 0.04 eV.", "The magnetic cell is twice as large as the crystal's primitive cell. That folds the bands, so the next band can be the same one, brought from another wavevector.", "The remaining notes are on the crystal's structure and ground state.", "A non-collinear magnetic order, of which none was calculated, is likely to be lower.", "In its magnetic order, a distortion shifts atoms by up to 0.08 Å, which is averaged out in the structure that is given."], "on_the_method": {"known_error": "We have no test on magnets or on bands as narrow as its electrons' and holes', whose masses depend strongly on the functional and the U, and whose real carriers often hop as small polarons."}}, "run_times": {"this_property": ["r²SCAN+U single point with band energies, 7 runs (52 atoms, 108 k-points, spin-polarised): from 2.7 min (bands at 20 k-points) to 8.6 min (bands at 289 k-points) on 16 vCPUs (AMD EPYC), summing to 39 min.", "BoltzTraP2, band interpolation and Boltzmann transport (52 atoms, 30 bands, 337 irreducible k-points): 11 s on 4 vCPUs (AMD EPYC).", "Together these used 10 vCPU-hours."]}}